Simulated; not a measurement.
{"formula": "Ag2MgGeO4", "space_group": "I-4", "property": "point defect", "of": {"defect": "Ge vacancy"}, "method": {"name": "HSE06 supercell at one k-point, with the atoms held where r²SCAN left them after a search in PBEsol, and corrected for its size", "program": "VASP 6.6.1, with our DFT code for the band gap and the permittivities, and pydefect 0.10.1 for the correction", "known_error": "This sort of defect wasn't checked systematically, but donors' levels deeper than 0.1 eV were 0.3 eV from measured ones on average, and anion vacancies' 0.5 eV."}, "notes": ["Charges from +2 to −4 were calculated, in a supercell of 64 atoms whose images lie 10.1 Å apart. There, at one mean-value k-point, away from Γ, VASP relaxed 39 defect structures with PBEsol, and then, with r²SCAN, the best at each charge that the defect held. A relaxation stops, often at its first step in the second functional, once it is predicted to gain under 4 meV more in the first or 8 meV in the second, and that gain is counted. One that runs out of steps may have up to 50 meV left. The size correction (after Kumagai and Oba) uses a static permittivity of 8.4 to 12.4 by axis.", "Each charge's spin was chosen at a k-point that splits degenerate levels, and in PBEsol unless another came close there, so a higher one may be the true one. Only the nearest neighbours are listed, so longer bonds may be left out.", "The remaining notes are on the crystal's structure and ground state.", "r²SCAN puts Cu's and Ag's filled d levels too high, so such a compound's gap is typically 0.8 to 1.5 eV too narrow, and can close."], "caution": "Some of these results are doubtful; see the notes after them.", "structure": {"cell": {"a": 5.054, "c": 8.599}, "sites": [["Ag", "2a", 0, 0, 0], ["Ag", "2c", 0, 0.5, 0.25], ["Mg", "2b", 0, 0, 0.5], ["Ge", "2d", 0, 0.5, 0.75], ["O", "8g", 0.1624, 0.2665, 0.6324]], "relaxed_in": "r²SCAN", "starting_structure": "a calculated one from the Alexandria database"}, "values": {"host_band_gap_eV": 1.98, "stable_charges": [2, 1, -1, -2], "further_charges_may_be_stable": true, "transition_levels": [{"charges": "+2/+1", "above_valence_band_eV": 0.27, "below_conduction_band_eV": 1.71}, {"charges": "+1/-1", "above_valence_band_eV": 1.22, "below_conduction_band_eV": 0.76}, {"charges": "-1/-2", "above_valence_band_eV": 1.82, "below_conduction_band_eV": 0.16}]}, "ground_state": {"method": "r²SCAN", "program": "our DFT code", "energy_above_hull_meV_per_atom": 42, "magnetic_order": "none"}, "notes_on_the_results": {"notes": ["VASP then ran HSE06 on five of the defect's structures and on the perfect cell, with the atoms held. Those are the states that were stable in r²SCAN or might become so, and the hybrid hasn't tested any other charge. The valence-band top is the perfect cell's highest level, moved by r²SCAN's step from its k-point to the true top, and the gap of 2.0 eV is HSE06's by our DFT code.", "As the Fermi level rises through the gap, the defect's charge goes from +2 to +1, then −1, then −2. (+2/+1) lies 0.27 eV above the valence-band top and 1.71 eV below the conduction-band bottom. (+1/−1) lies 1.22 eV above the valence-band top and 0.76 eV below the conduction-band bottom. It takes more than one electron at once (negative U), and there the charge 0 lies 0.37 eV higher. (−1/−2) lies 1.82 eV above the valence-band top and 0.16 eV below the conduction-band bottom.", "Counting from the valence-band top, the study from r²SCAN's energies, in the same gap, has (+2/+1) at 0.27 eV; (+1/0) at 0.91 eV; (0/−1) at 1.22 eV.", "At a charge of −2, with two unpaired electrons and 85% of the atoms' spin on two Ag and four O, one Ag atom nearby moves 1.0 Å towards the site, and then has 3 O at 2.06 to 2.28 Å, while 3 other Ag atoms move 1.0 Å towards the site. At a charge of −1, with three unpaired electrons and 87% of the atoms' spin on four O and four Ag, one Ag atom nearby moves 1.0 Å towards the site, and then has 3 O at 2.10 to 2.29 Å, while 3 other Ag atoms move 1.0 Å towards the site. At a charge of +1, with one unpaired electron and 79% of the atoms' spin on four O and two Ag, one Ag atom nearby moves 1.1 Å towards the site, and then has 2 O at 2.02 to 2.12 Å, while 2 other Ag atoms move 0.7 to 1.0 Å towards the site, and two O have formed a bond of 1.35 Å. At a charge of +2, one O atom nearby moves 1.6 Å, into the empty site, and then has 2 O at 1.38 to 1.46 Å.", "At a charge of +1, HSE06 leaves a force of 1.5 eV/Å, net of any in the perfect cell, on an atom, so that state might gain up to some tenths of an eV by relaxing.", "At a charge of −2 or above, the vacancy's holes can bond the anions around it in many ways. So further starting structures brought those anions together, or moved one towards the empty site. The most promising new structures, if any, were also relaxed in r²SCAN, and count where it finds them clearly lower. A still lower one isn't ruled out. That near the valence-band top, and at so high a charge, (+2/+1) may not lie in the gap at all, given the error of the correction for the cell's size. That near the conduction-band bottom, and at so high a charge, (−1/−2) may not lie in the gap at all, given the error of the correction for the cell's size.", "The study in r²SCAN has these doubts, which the hybrid hasn't tested. With the Fermi level at the conduction-band bottom, Mg on Ge's site and a distant vacancy of Mg together cost 0.7 eV less, so there this vacancy may turn into such a pair.", "In the study in r²SCAN, the last hole at a charge of +2 is bound hardly more deeply, if at all, than one that traps itself in the perfect crystal, which gains 0.56 eV with its self-interaction avoided. So it may belong or pass to the host, and that charge may not be stable."]}, "run_times": {"this_property": ["Our DFT code, r²SCAN single point (8 atoms, 75 k-points): 3 s on 4 vCPUs (AMD EPYC 9R05).", "Our DFT code, HSE06 single point with band energies (8 atoms, 128 k-points, bands at 1 k-point): 35 s on 16 vCPUs (Intel Xeon).", "Our DFT code, r²SCAN single point with band energies (8 atoms, 6×6×6 k-mesh, bands at 4 k-points): 6 s on 4 vCPUs (Intel Xeon 6975P-C).", "Our DFT code, r²SCAN DFPT Γ-point phonons, permittivity and Born charges with their ground state (8 atoms, 6×6×6 k-mesh, further k-points of its own for the field's response): 1.9 min on 4 vCPUs (AMD EPYC 9R45).", "pydefect, finite-size charge corrections, 41 runs: 2 to 4 s each on 4 vCPUs, summing to 1.8 min.", "Its runs, timed or not, include those on the perfect crystal, and the semilocal search for the defect's structures."]}}